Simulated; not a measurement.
{"formula": "Ag2CdSnS4", "space_group": "I-42m", "property": "point defect", "of": {"defect": "F on S's site"}, "method": {"name": "HSE06 supercell at one k-point, with the atoms held where r²SCAN+rVV10 left them after a search in PBEsol, and corrected for its size", "program": "VASP 6.6.1, with our DFT code for the band gap and the permittivities, and pydefect 0.10.1 for the correction", "known_error": "Twenty donors' levels were 0.13 eV from measured ones on average, but the eight deeper than 0.1 eV were 0.3 off and the worst 1.2."}, "notes": ["Charges from +1 to −1 were calculated, in a supercell of 48 atoms whose images lie 10.8 Å apart. There, at one mean-value k-point, away from Γ, VASP relaxed nine defect structures with PBEsol, and then, with r²SCAN+rVV10, the best at each charge that the defect held. A relaxation stops, often at its first step in the second functional, once it is predicted to gain under 4 meV more in the first or 8 meV in the second, and that gain is counted. One that runs out of steps may have up to 50 meV left. The size correction (after Kumagai and Oba) uses a static permittivity of 9.0 to 10.2 by axis.", "Only the nearest neighbours are listed, so longer bonds may be left out.", "The remaining notes are on the crystal's structure and ground state.", "r²SCAN+rVV10 puts Cu's and Ag's filled d levels too high, so such a compound's gap is typically 0.6 to 1.1 eV too narrow, and can close."], "caution": "Some of these results are doubtful; see the notes after them.", "structure": {"cell": {"a": 5.705, "c": 11.887}, "sites": [["Ag", "4d", 0, 0.5, 0.25], ["Cd", "2a", 0, 0, 0], ["Sn", "2b", 0, 0, 0.5], ["S", "8i", 0.24, 0.24, 0.3784]], "relaxed_in": "r²SCAN+rVV10", "starting_structure": "a calculated one from the Alexandria database"}, "values": {"host_band_gap_eV": 1.31, "stable_charges": [1, -1], "further_charges_may_be_stable": true, "transition_levels": [{"charges": "+1/-1", "above_valence_band_eV": 1.21, "below_conduction_band_eV": 0.1}]}, "ground_state": {"method": "r²SCAN+rVV10", "program": "our DFT code", "energy_above_hull_meV_per_atom": 13, "magnetic_order": "none"}, "notes_on_the_results": {"notes": ["VASP then ran HSE06 on three of the defect's structures and on the perfect cell, with the atoms held. Those are the states that were stable in r²SCAN or might become so, and the hybrid hasn't tested any other charge. The valence-band top is the perfect cell's highest level, moved by r²SCAN's step from its k-point to the true top, and the gap of 1.3 eV is HSE06's by our DFT code. These values leave out spin–orbit coupling, which narrows the ground state's gap by 0.03 eV.", "As the Fermi level rises through the gap, the defect's charge goes from +1 to −1. (+1/−1) lies 1.21 eV above the valence-band top and 0.10 eV below the conduction-band bottom. It takes more than one electron at once, but there the charge 0 lies 0.08 eV higher by a hydrogen-like estimate, so near that a negative U isn't shown.", "Counting from the valence-band top, the study from r²SCAN+rVV10's energies, in the same gap, has (+1/−1) at 1.03 eV.", "At a charge of +1, it has 1 Sn at 2.02 Å and 1 Cd at 2.42 Å, where S had 1 Sn at 2.42 Å, 2 Ag at 2.53 Å and 1 Cd at 2.55 Å (of which 2 Ag are now 3.75 Å away), and lies 0.8 Å off the site. At a charge of −1, it has 1 Cd at 2.16 Å and 2 Ag at 2.38 Å, where S had 1 Sn at 2.42 Å, 2 Ag at 2.53 Å and 1 Cd at 2.55 Å (of which 1 Sn is now 3.15 Å away), and lies 1.2 Å off the site.", "The level (+1/−1) lies so near the conduction-band bottom that the charge −1 may not be stable.", "The remaining notes are on the crystal's structure and ground state.", "Another structure of this formula, one from OQMD in space group Pc, lies 7 meV per atom below the crystal."]}, "run_times": {"this_property": ["Our DFT code, r²SCAN single point, 2 runs (8 atoms): 8 s (75 k-points) and 12 s (200 k-points) on 4 vCPUs (AMD EPYC).", "Our DFT code, r²SCAN single point with band energies, 3 runs (8 atoms): from 11 s (5×5×5 k-mesh, bands at 4 k-points) to 25 s (147 k-points, bands at 70 k-points) on 4 vCPUs (AMD EPYC), summing to 48 s.", "Our DFT code, HSE06 single point with band energies (8 atoms, 75 k-points, bands at 1 k-point): 40 s on 16 vCPUs (AMD EPYC).", "Our DFT code, r²SCAN DFPT Γ-point phonons, permittivity and Born charges with their ground state (8 atoms, 200 k-points, 600-point k-mesh for the density and further k-points of its own for the field's response): 59 s on 16 vCPUs (AMD EPYC).", "pydefect, finite-size charge corrections, 13 runs: 2 to 5 s each on 4 vCPUs (AMD EPYC), summing to 41 s.", "Its runs, timed or not, include those on the perfect crystal, and the semilocal search for the defect's structures."]}}